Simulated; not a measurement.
{"formula": "Nd3CuGeSe7", "space_group": "P6_3", "property": "relaxed structure and formation energy", "method": {"name": "r²SCAN+rVV10", "program": "our DFT code"}, "notes": ["A learned potential took the relaxation's first steps, and DFT finished it. No distortion of lower symmetry was looked for, except any that an order of spins or orbitals brings, so the crystal may be unstable against one.", "The hull is built from a list of measured and predicted phases of these elements, in the same method. Most of those were relaxed by a learned potential and then loosely by DFT, which in a few left the potential's cell as it was.", "A label such as Se1 counts that element's sites, in the structure's order.", "Our list of phases has no other structure of this formula, so none was compared.", "Nd is calculated as trivalent, with its 4f electrons held in the core, so their moment and levels are left out. Its PAW file is pslibrary's, regenerated with an added f projector that was set by agreement with VASP.", "Holding 4f in the core leaves false steps in formation energy from one lanthanide to the next. The energy above the hull mostly cancels these steps. A frozen 4f shell overstates the lanthanides' contraction. In our r²SCAN tests against measured cells, insulators' volumes were typically 2% too large with Pr or Nd and 1 to 2% too small with Dy to Tm, against 0.5% too large with Y, La or Lu.", "r²SCAN+rVV10 puts Cu's and Ag's filled d levels too high, so such a compound's gap is typically 0.6 to 1.1 eV too narrow, and can close."], "structure": {"cell": {"a": 10.55, "c": 6.097}, "sites": [["Nd", "6c", 0.1315, 0.3561, 0], ["Cu", "2a", 0, 0, 0.0321], ["Ge", "2b", "1/3", "2/3", 0.4157], ["Se", "2b", "1/3", "2/3", 0.7964], ["Se", "6c", 0.0952, 0.256, 0.5203], ["Se", "6c", 0.0982, 0.5787, 0.2596]], "relaxed_in": "r²SCAN+rVV10", "before_relaxation": {"source": "a calculated one from the Materials Project", "space_group": "P6_3", "cell": {"a": 10.643, "c": 6.16}, "sites": [["Nd", "6c", 0.1308, 0.3553, 0], ["Cu", "2a", 0, 0, 0.0331], ["Ge", "2b", "1/3", "2/3", 0.4164], ["Se", "2b", "1/3", "2/3", 0.7994], ["Se", "6c", 0.0951, 0.2567, 0.5199], ["Se", "6c", 0.0979, 0.5792, 0.2571]]}}, "values": {"formation_energy_eV_per_atom": -1.55, "energy_above_hull_meV_per_atom": 0, "band_gap_eV": 1.54, "gap_is_direct": false, "least_direct_gap_eV": 1.56, "density_g_per_cm3": 6.34, "volume_Å3_per_atom": 24.49, "magnetic_order_without_4f_moments": "none", "dimensions_of_bonding": 3, "is_polar": true, "nearest_neighbours_Å": {"Ge–Se": 2.32, "Cu–Se": 2.37, "Nd–Se": 2.93}, "neighbours": {"Nd": "8 Se at 2.93 to 3.30 Å and 1 Cu at 3.30 Å", "Cu": "3 Se at 2.37 Å, 2 Cu at 3.05 Å and 3 Nd at 3.30 Å [CuSe₃ trigonal plane]", "Ge": "4 Se (1 at 2.32 and 3 at 2.37 Å) [GeSe₄ tetrahedron, angles 105 to 114°]", "Se1": "1 Ge at 2.32 Å and 3 Nd at 3.14 Å", "Se2": "1 Cu at 2.37 Å and 4 Nd at 2.93 to 3.30 Å", "Se3": "1 Ge at 2.37 Å and 3 Nd (1 at 2.99, 1 at 3.09 and 1 at 3.19 Å)"}, "shortest_distances_of_other_pairs_Å": {"Nd–Ge": 3.84}, "lowest_mixture_of_other_formulas": [{"formula": "Nd6Ge3Se14", "space_group": "P3", "share_of_atoms": 0.426, "formation_energy_eV_per_atom": -1.567, "structure_is_from": "the Materials Project"}, {"formula": "Nd2Se3", "space_group": "Pnma", "share_of_atoms": 0.318, "formation_energy_eV_per_atom": -2.229, "structure_is_by_analogy": true}, {"formula": "Cu3GeSe4", "space_group": "I-42m", "share_of_atoms": 0.222, "formation_energy_eV_per_atom": -0.299, "structure_is_from": "OQMD"}, {"formula": "Nd10Se19", "space_group": "P4_2/n", "share_of_atoms": 0.034, "formation_energy_eV_per_atom": -1.982, "structure_is_from": "the Materials Project"}], "energy_above_that_mixture_meV_per_atom": -40}, "measured": ["Measured: density 6.403 g/cm³ (hexagonal, calculated from X-ray cell)."], "notes_on_the_results": {"notes": ["Through its 8 Se, Nd shares faces with 2 Nd, edges with 4 Nd, 1 Cu and 1 Ge, and corners with 6 Nd, 2 Cu and 2 Ge. Through its 3 Se, Cu shares edges with 3 Nd, and corners with 6 Nd. Through its 4 Se, Ge shares edges with 3 Nd, and corners with 6 Nd.", "The formation energy is relative to double hcp Nd, fcc Cu, diamond Ge and trigonal Se.", "The relaxed crystal is itself among the listed phases, one from the Materials Project, and the Materials Project or the COD lists a sample in its space group.", "No moments survive from a start with parallel spins.", "The band gap is indirect, from a point near k = (0, 0, 0.19) to a point near k = (0, 0, 0.33). At their nearest, the two edges' k-points lie 0.15 Å⁻¹ apart. The least direct gap lies at a point near k = (0, 0, 0.32). Here k is in the reciprocal axes of the conventional cell."], "on_the_method": {"known_error": "On compounds with a large volume per atom in our tests, it missed measured formation enthalpies by 0.06 eV per atom and volumes by 1.7% on average. Its competing phases and elements may have used any of our builds. Put on one zero, their energies agreed within 0.13 meV per atom in nine of ten, but about one magnetic run in fifty ended in another state."}}, "run_times": {"relaxation_and_ground_state": ["The learned potential PET-OMat, first guess at the structure, which DFT may not use (24 atoms): 10 s on 4 vCPUs (Intel Xeon).", "Our DFT code, r²SCAN+rVV10 single point, 2 runs (24 atoms): 19 s (96 k-points) and 23 s (36 k-points, spin-polarised) on 16 vCPUs (AMD EPYC).", "Our DFT code, r²SCAN+rVV10 relaxation (24 atoms, 36 k-points, 7 steps): 31 s on 16 vCPUs (AMD EPYC).", "Our DFT code, r²SCAN+rVV10 single point with band energies, 2 runs (24 atoms, 36 k-points): 25 s (bands at 18 k-points) and 29 s (bands at 38 k-points) on 16 vCPUs (AMD EPYC).", "Together these used 35 vCPU-minutes."]}}